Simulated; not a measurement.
{"formula": "C10H18", "space_group": "P2_1/c", "property": "refractive index and optical absorption", "method": {"name": "r²SCAN+rVV10 by independent particles, moved to HSE06's gap, without excitons, local fields, phonons or spin–orbit coupling", "program": "dft", "known_error": "In our tests on three crystals of molecules or rare-gas atoms the refractive index was 6 to 9% too high, partly because their relaxed cells are denser than the measured ones."}, "notes": ["Local fields, which are strong in a molecule or a molecular ion, would lower the index most along its bonds, and can halve the birefringence.", "The onsets rest on HSE06's gap, which is too narrow in such crystals, and leave out excitons, which lower a real edge and so take back much of that error, or reverse it. In our two tests, that gap lay 0.3 and 0.4 eV above the measured edge of absorption.", "Coordinates of k are in the reciprocal axes of the conventional cell.", "The remaining notes are on the crystal's structure and ground state.", "In a crystal of molecules, the gap in r²SCAN+rVV10 was typically 35 to 45% narrower than by G₀W₀ in our tests."], "values": {"refractive_index_at_long_wavelengths": 1.62, "electronic_permittivity": 2.61, "refractive_index_at_589_nm": 1.64, "refractive_index_at_589_nm_by_polarisation": {"along c": 1.59, "along b": 1.63, "perpendicular to the bc plane": 1.69}, "birefringence_at_long_wavelengths": 0.087, "birefringence_at_589_nm": 0.1, "abbe_number": 45, "onset_of_direct_absorption_at_1_per_μm_eV": 6.1, "onset_above_band_gap_eV": 0.21, "onset_of_direct_absorption_at_10_per_μm_eV": 6.11, "direct_absorption_at_589_nm_per_μm": 0, "efficiency_of_an_ideal_solar_cell_0.5_μm_thick_by_direct_absorption_percent": 0.0}, "structure": {"cell": {"a": 11.499, "b": 4.774, "c": 8.469, "beta": 106.59}, "sites": [["C", "4e", 0.0628, 0.061, 0.0096], ["C", "4e", 0.1253, 0.5641, 0.3901], ["C", "4e", 0.2521, 0.0569, 0.9106], ["C", "4e", 0.3149, 0.5826, 0.3], ["C", "4e", 0.4136, 0.7407, 0.3527], ["H", "4e", 0.0555, 0.2111, 0.4922], ["H", "4e", 0.0689, 0.5319, 0.2631], ["H", "4e", 0.12, 0.0275, 0.1361], ["H", "4e", 0.1328, 0.7084, 0.9083], ["H", "4e", 0.2441, 0.2824, 0.8842], ["H", "4e", 0.2738, 0.5547, 0.168], ["H", "4e", 0.3067, 0.0345, 0.0391], ["H", "4e", 0.4559, 0.6564, 0.7691], ["H", "4e", 0.4566, 0.7304, 0.9836]], "relaxed_in": "r²SCAN+rVV10", "starting_structure": "a measured one from the Crystallography Open Database"}, "ground_state": {"method": "r²SCAN+rVV10", "program": "dft", "energy_above_hull_meV_per_atom": 109, "magnetic_order": "none"}, "notes_on_the_results": {"notes": ["Every transition is moved up by 0.98 eV, which makes the least direct gap 6.10 eV, as in HSE06. The band gap in HSE06 is 5.89 eV, and without phonons nothing is absorbed between the two.", "The transition across r²SCAN+rVV10's least direct gap, at a point near k = (0.33, 0, −0.42), is allowed: its Kane energy 2|p|²/m is 1.39 eV, as a mean over polarisations.", "Some polarisation reaches 1 per μm at 6.10 eV, and at 6.39 eV all of them do, a spread of 0.28 eV. The first polarisation lies at 7° from a and the last at 3° from c, 83° apart.", "Up to 13 eV, the mean ε₂, smoothed by 0.1 eV, has peaks of 2.5 at 6.5 eV, 2.4 at 7.0 eV and 2.1 at 9.7 eV.", "The remaining notes are on the crystal's structure and ground state.", "Its volume ends 8% smaller than in the measured structure from which it began. The calculation leaves out thermal and zero-point expansion."]}, "run_times": {"this_property": ["HSE06 single point with band energies (56 atoms, 12 k-points, bands at 8 k-points): 18 s on 16 vCPUs (AMD EPYC).", "r²SCAN+rVV10 single point with independent-particle optics (56 atoms, 36 k-points, 18-point k-mesh for the optics, 178 bands, k·p interpolation between the k-points): 13 s on 16 vCPUs (AMD EPYC).", "r²SCAN+rVV10 single point with independent-particle optics (56 atoms, 36 k-points, 1 k-point for the optics, 85 empty bands): 16 s on 16 vCPUs (AMD EPYC).", "Together these used 13 vCPU-minutes."]}}